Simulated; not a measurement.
{"material": "amorphous SiO₂/largely crystalline HfO₂ with an oxide layer of 75% Mg and 25% Ba", "family": "dipole layers between amorphous silica and largely crystalline hafnia", "design": {"dopant": "Mg", "codopant": "Ba", "share": 25}, "added_cations_1e14_per_cm2": {"Ba": 1.81, "Mg": 5.44}, "method": "Learned potentials made this structure. NEP89 quenched the two films, and PET-MAD relaxed them, and then, with every mass set to 25 u, melted the middle of the stack at 5000 K, held it at 3200 K for 4.5 ps, cooled it to 1400 K in 9 ps and then to 100 K, and relaxed it. r²SCAN at 500 eV (PAW, Γ point, dipole correction) then relaxed it for up to 12 steps, towards 0.12 eV/Å. Atoms tagged 0 stayed where the potentials put them, and those tagged 2 moved as one body. The undoped stacks' and crystalline oxides' values were calculated beforehand in the DFT code, with the same PAW files. A threshold shift is the vacuum step of a blank, which is the same stack with a layer of HfO₂, less this stack's.", "check_against_measurements": "This method missed its check: for six elements, differences between mean shifts were 0.32 V off, where 0.25 was allowed and predicting no change gives 0.44. That supports a large change's direction, and not its size. The other quantities are unchecked. No measured shift was compared for Ba.", "limits": "There is no silicon channel, gate metal or fixed charge, and the layer was put at the interface by hand. The potentials have no explicit long-range electrostatics. PET-MAD's energies favour large dipoles more than r²SCAN's do, so it probably exaggerates differences between layers. The slab's free faces can set its gap. The melt's height is fixed by an assumed volume for each oxide, which the added thickness mostly repeats.", "note": "This is one small glass. Its step scatters from glass to glass by 0.6 to 1.2 V, depending on the layer, so only the mean of many is a prediction. A state's shares are as the DFT code divides it among the atoms, and another division would give other shares.", "zero_of_the_shifts": "The blank only adds HfO₂ to HfO₂, which should shift nothing, yet its vacuum step lies 0.26 ± 0.05 V from that of the stack with no layer, for an unknown cause. So the zero of these shifts is unsure by about that much, and those from the blank were mostly more negative than the measured ones.", "threshold_shift_of_all_cells_V": {"mean": -0.705, "standard_error": 0.079, "cells": 128, "mean_from_the_stack_with_no_layer": -0.441}, "r2SCAN": {"vacuum_step_hafnia_less_silica_eV": -0.85, "slab_gap_eV": 3.844, "highest_filled_state_shares": {"Si": 0.0, "O": 0.96, "Hf": 0.03, "Mg": 0.0, "Ba": 0.0}, "lowest_empty_state_shares": {"Si": 0.01, "O": 0.47, "Hf": 0.43, "Mg": 0.06, "Ba": 0.03}, "threshold_shift_V": -0.945, "largest_force_left_eV_per_angstrom": 0.117, "dopants": {"Ba": {"effective_coordination_number": 5.39, "oxygen_bond_angstrom": 2.819, "share_of_its_oxygens_on_Si": 0.62, "share_of_its_oxygens_on_Hf": 0.46}, "Mg": {"effective_coordination_number": 4.0, "oxygen_bond_angstrom": 1.999, "share_of_its_oxygens_on_Si": 0.58, "share_of_its_oxygens_on_Hf": 0.58}}, "Si_O_Si_bridges": 41, "oxygens_on_one_Si": 14, "O_O_bonds": 0}, "structure_from_the_learned_potentials": {"cell_angstrom": [10.5, 10.5, 28.0], "elements": "Si O O Si O O Si O O O O O O O O O O O Si Si O Si O O O O Si Si O O Si O O Si Si O Si O Si Si O O O O Si Si O O O O O O O Si Si O O O Si Si Si O O Si O O O Si O O O Si O O O O Hf O O O O Hf O O O O Hf O O O O O O Hf O Hf O O Hf O O O O Hf Hf Hf Hf Hf O Hf Hf Hf Hf O Hf Hf Hf O Hf O O O O Hf O Hf O O O O O O O O O O Hf O O Hf O Hf O O Mg O O O Mg O O Mg Mg O Mg Ba Mg O Ba O", "tags": "0010011010001101100100001001101110110010011110000110110111001001011101011112112111121122221212222122122211212111212211221112211122121222112221121111111111111111", "positions_angstrom": [[9.808, 4.388, 5.796], [6.827, 3.411, 7.59], [9.75, 7.121, 11.739], [0.954, 9.727, 6.244], [6.502, 7.398, 5.248], [4.952, 6.597, 9.578], [2.908, 4.416, 8.798], [2.878, 5.903, 8.152], [8.76, 7.786, 9.499], [0.759, 0.532, 5.258], [5.803, 4.938, 5.8], [9.678, 7.114, 7.252], [4.854, 5.709, 12.005], [4.274, 0.638, 11.442], [9.866, 4.404, 7.411], [3.269, 8.454, 9.033], [0.112, 3.161, 10.011], [4.779, 7.23, 7.085], [6.358, 0.833, 6.232], [7.825, 2.74, 13.061], [8.28, 4.0, 5.402], [10.03, 7.358, 5.689], [0.396, 3.266, 5.304], [7.738, 0.859, 7.131], [6.124, 4.283, 10.106], [0.888, 8.255, 5.563], [6.811, 3.658, 5.994], [10.08, 7.068, 10.197], [1.975, 9.981, 10.801], [4.859, 0.7, 6.948], [0.145, 4.223, 8.775], [3.033, 7.674, 11.573], [8.133, 2.144, 11.518], [3.263, 0.778, 7.382], [5.847, 3.262, 8.891], [2.574, 4.3, 10.398], [3.914, 7.117, 8.428], [10.159, 9.804, 7.266], [7.556, 1.085, 10.369], [6.037, 6.415, 6.443], [4.265, 3.652, 8.409], [9.822, 6.362, 14.19], [7.208, 10.224, 11.193], [1.581, 3.866, 8.112], [4.285, 7.214, 12.519], [0.844, 1.93, 6.109], [7.196, 6.24, 7.602], [6.655, 10.052, 5.251], [10.175, 5.834, 5.122], [1.956, 1.9, 11.309], [10.302, 5.579, 9.62], [2.39, 1.992, 6.672], [0.925, 7.872, 9.861], [2.969, 0.8, 10.611], [7.415, 8.677, 5.645], [8.556, 8.907, 13.496], [6.334, 1.812, 9.53], [3.162, 0.999, 8.995], [9.21, 0.554, 7.778], [8.287, 7.394, 8.02], [1.361, 3.41, 11.1], [6.299, 2.237, 5.387], [8.869, 8.301, 5.001], [2.322, 8.465, 10.36], [10.222, 1.77, 7.308], [7.182, 6.465, 11.1], [5.487, 8.293, 12.565], [5.862, 5.784, 10.648], [7.6, 8.695, 7.287], [8.853, 0.667, 9.386], [2.43, 9.941, 6.912], [9.631, 7.971, 14.425], [4.669, 0.876, 16.963], [3.583, 8.591, 16.304], [2.175, 1.955, 18.0], [6.258, 9.06, 22.988], [6.819, 3.912, 17.915], [4.93, 3.443, 18.383], [2.76, 9.063, 22.99], [5.961, 0.176, 19.176], [8.599, 7.821, 15.7], [7.431, 9.583, 15.274], [9.787, 0.353, 19.363], [4.504, 6.658, 20.985], [5.765, 7.732, 18.642], [8.191, 8.874, 18.409], [4.503, 2.66, 22.562], [9.756, 6.622, 22.947], [1.006, 9.382, 21.177], [2.756, 3.808, 22.999], [7.661, 5.68, 17.231], [6.254, 1.367, 22.933], [8.142, 0.42, 16.537], [2.757, 10.497, 21.456], [0.999, 1.412, 20.977], [6.258, 10.498, 21.46], [4.502, 1.407, 20.976], [1.035, 9.13, 17.887], [9.758, 0.002, 21.463], [9.758, 9.065, 22.994], [9.802, 6.344, 19.115], [4.507, 9.38, 21.171], [8.007, 1.411, 20.98], [4.508, 7.914, 22.566], [1.176, 0.382, 18.748], [7.928, 0.358, 18.588], [1.004, 2.66, 22.567], [4.124, 1.697, 18.69], [6.251, 3.808, 22.989], [1.229, 7.055, 18.762], [7.902, 7.01, 18.808], [8.324, 5.441, 15.269], [8.009, 7.914, 22.567], [6.371, 5.376, 19.385], [6.255, 5.248, 21.466], [2.755, 5.249, 21.472], [4.418, 6.146, 18.864], [3.238, 7.843, 18.814], [1.007, 7.916, 22.572], [9.754, 1.369, 22.937], [4.02, 3.285, 14.765], [3.064, 10.435, 19.326], [6.698, 3.164, 16.018], [9.756, 5.252, 21.473], [8.01, 6.66, 20.984], [4.932, 7.1, 15.574], [8.018, 2.424, 18.225], [6.053, 8.673, 16.275], [8.007, 4.134, 21.179], [8.011, 9.383, 21.174], [4.387, 5.792, 16.897], [2.757, 6.621, 22.943], [8.638, 1.72, 14.047], [2.752, 1.366, 22.927], [1.006, 4.135, 21.184], [6.26, 6.618, 22.937], [5.334, 1.955, 15.205], [6.338, 5.872, 14.71], [4.502, 4.131, 21.174], [8.005, 2.662, 22.566], [9.754, 3.811, 22.999], [4.558, 9.167, 17.973], [1.313, 6.565, 16.903], [1.002, 6.663, 20.989], [8.559, 2.306, 15.982], [8.315, 4.284, 13.306], [0.784, 4.034, 12.427], [2.566, 5.433, 19.323], [5.251, 4.514, 13.655], [6.025, 0.199, 14.306], [6.215, 2.769, 13.359], [7.642, 8.183, 11.753], [9.833, 5.3, 12.535], [0.469, 8.83, 14.594], [5.597, 10.259, 12.407], [1.827, 4.249, 16.121], [1.647, 8.355, 16.107], [3.734, 6.822, 13.994], [10.286, 0.359, 12.483], [9.486, 4.004, 15.919]]}, "structure_after_r2SCAN": {"cell_angstrom": [10.5, 10.5, 28.0], "elements": "Si O O Si O O Si O O O O O O O O O O O Si Si O Si O O O O Si Si O O Si O O Si Si O Si O Si Si O O O O Si Si O O O O O O O Si Si O O O Si Si Si O O Si O O O Si O O O Si O O O O Hf O O O O Hf O O O O Hf O O O O O O Hf O Hf O O Hf O O O O Hf Hf Hf Hf Hf O Hf Hf Hf Hf O Hf Hf Hf O Hf O O O O Hf O Hf O O O O O O O O O O Hf O O Hf O Hf O O Mg O O O Mg O O Mg Mg O Mg Ba Mg O Ba O", "tags": "0010011010001101100100001001101110110010011110000110110111001001011101011112112111121122221212222122122211212111212211221112211122121222112221121111111111111111", "positions_angstrom": [[9.808, 4.388, 5.796], [6.827, 3.411, 7.59], [9.847, 7.183, 11.682], [0.954, 9.727, 6.244], [6.502, 7.398, 5.248], [5.0, 6.622, 9.549], [2.905, 4.41, 8.803], [2.878, 5.903, 8.152], [8.693, 7.768, 9.517], [0.759, 0.532, 5.258], [5.803, 4.938, 5.8], [9.678, 7.114, 7.252], [4.741, 5.618, 11.874], [4.244, 0.81, 11.452], [9.866, 4.404, 7.411], [3.277, 8.47, 8.998], [0.043, 3.249, 10.022], [4.779, 7.23, 7.085], [6.358, 0.833, 6.232], [7.738, 2.674, 12.948], [8.28, 4.0, 5.402], [10.03, 7.358, 5.689], [0.396, 3.266, 5.304], [7.738, 0.859, 7.131], [6.151, 4.267, 10.074], [0.888, 8.255, 5.563], [6.811, 3.658, 5.994], [10.11, 7.148, 10.135], [2.05, 9.954, 10.855], [4.859, 0.7, 6.948], [0.158, 4.27, 8.765], [2.775, 7.441, 11.384], [8.078, 2.04, 11.435], [3.263, 0.778, 7.382], [5.84, 3.246, 8.876], [2.55, 4.273, 10.396], [3.914, 7.117, 8.428], [10.159, 9.804, 7.266], [7.483, 1.011, 10.294], [6.037, 6.415, 6.443], [4.265, 3.652, 8.409], [9.667, 6.301, 14.026], [7.059, 10.133, 11.044], [1.582, 3.857, 8.112], [4.038, 7.072, 12.36], [0.844, 1.93, 6.109], [7.196, 6.24, 7.602], [6.655, 10.052, 5.251], [10.175, 5.834, 5.122], [1.836, 1.883, 11.263], [10.385, 5.666, 9.569], [2.39, 1.992, 6.672], [0.816, 8.087, 9.656], [2.936, 0.837, 10.612], [7.415, 8.677, 5.645], [8.362, 8.838, 13.332], [6.283, 1.772, 9.465], [3.129, 0.997, 8.992], [9.21, 0.554, 7.778], [8.287, 7.394, 8.02], [1.312, 3.422, 11.104], [6.299, 2.237, 5.387], [8.869, 8.301, 5.001], [2.252, 8.47, 10.259], [10.222, 1.77, 7.308], [7.175, 6.393, 11.168], [5.159, 8.226, 12.405], [5.854, 5.755, 10.633], [7.6, 8.695, 7.287], [8.83, 0.606, 9.373], [2.43, 9.941, 6.912], [9.458, 7.905, 14.229], [4.446, 0.809, 16.718], [3.381, 8.552, 16.002], [1.914, 1.911, 17.684], [5.956, 9.135, 22.751], [6.531, 3.919, 17.701], [4.666, 3.406, 18.163], [2.458, 9.138, 22.752], [5.657, 0.211, 18.954], [8.454, 7.756, 15.53], [7.277, 9.505, 15.168], [9.518, 0.368, 19.125], [4.203, 6.732, 20.748], [5.487, 7.753, 18.423], [7.883, 8.893, 18.162], [4.201, 2.735, 22.324], [9.454, 6.696, 22.709], [0.705, 9.457, 20.939], [2.455, 3.883, 22.762], [7.399, 5.67, 17.012], [5.952, 1.442, 22.695], [7.89, 0.425, 16.383], [2.455, 10.572, 21.219], [0.697, 1.487, 20.739], [5.957, 10.573, 21.222], [4.201, 1.482, 20.739], [0.767, 9.132, 17.625], [9.456, 0.077, 21.225], [9.456, 9.14, 22.757], [9.506, 6.348, 18.894], [4.206, 9.455, 20.933], [7.705, 1.486, 20.743], [4.206, 7.989, 22.329], [0.905, 0.381, 18.484], [7.648, 0.38, 18.421], [0.702, 2.735, 22.329], [3.859, 1.668, 18.436], [5.95, 3.883, 22.752], [0.937, 7.04, 18.503], [7.61, 7.026, 18.578], [8.129, 5.41, 15.092], [7.708, 7.989, 22.33], [6.076, 5.404, 19.149], [5.953, 5.323, 21.228], [2.453, 5.324, 21.235], [4.126, 6.177, 18.641], [2.952, 7.859, 18.504], [0.705, 7.991, 22.334], [9.453, 1.444, 22.7], [3.841, 3.152, 14.514], [2.777, 10.449, 19.09], [6.48, 3.147, 15.808], [9.455, 5.326, 21.236], [7.708, 6.735, 20.747], [4.714, 7.029, 15.341], [7.739, 2.447, 18.028], [5.854, 8.576, 16.05], [7.706, 4.209, 20.942], [7.709, 9.458, 20.937], [4.188, 5.752, 16.685], [2.455, 6.696, 22.705], [8.563, 1.686, 13.951], [2.451, 1.441, 22.69], [0.704, 4.21, 20.947], [5.958, 6.693, 22.7], [5.175, 1.865, 14.998], [6.147, 5.817, 14.492], [4.2, 4.206, 20.937], [7.703, 2.737, 22.329], [9.452, 3.886, 22.761], [4.303, 9.162, 17.699], [1.044, 6.542, 16.652], [0.701, 6.738, 20.751], [8.362, 2.299, 15.878], [8.211, 4.223, 13.134], [0.757, 4.066, 12.436], [2.272, 5.48, 19.098], [5.102, 4.394, 13.494], [5.917, 0.111, 14.144], [6.128, 2.683, 13.2], [7.573, 8.202, 11.558], [9.711, 5.275, 12.366], [0.273, 8.81, 14.38], [5.459, 10.167, 12.286], [1.544, 4.271, 15.632], [1.447, 8.321, 15.891], [3.465, 6.635, 13.811], [10.213, 0.264, 12.454], [9.287, 3.993, 15.758]]}, "run_times": ["melt and quench of 2 cells with the learned potential PET-MAD, 64 runs (160 atoms): 1,922 to 4,741 s each on 4 vCPUs (AMD EPYC, Intel Xeon).", "r²SCAN relaxation, 128 runs (160 atoms): 96 to 1,049 s each on 16 vCPUs (AMD EPYC, Intel Xeon).", "HSE06 single point, 4 runs (160 atoms): 416 to 700 s each on 16 vCPUs (AMD EPYC, Intel Xeon)."]}